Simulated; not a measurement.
{"formula": "ScPdGa", "space_group": "Pnma", "property": "Bader charges", "method": {"name": "r²SCAN, with Bader's analysis of the density", "program": "our DFT code", "known_error": "In our tests on over 100 crystals, our DFT code's and VASP's mean charges of an element differed by 0.01 e in the median, and by about 0.3 e at most, in perchlorates, where our DFT code's match a calculation with all the electrons."}, "notes": ["A Bader charge is not an oxidation state: in a salt it's usually smaller, and in an alloy it also counts how the atoms share the space.", "Our own script averages the atoms' charges, and gives any maximum of the density on a bond between two like atoms of a non-metal or metalloid to those atoms.", "Electrons between the atoms, as in an electride, count as an atom's unless the density has a maximum there."], "caution": "The crystal's structure or ground state is in some doubt; see the notes after the results.", "structure": {"cell": {"a": 6.281, "b": 4.373, "c": 7.534}, "sites": [["Sc", "4c", -0.0087, 0.25, 0.2171], ["Pd", "4c", 0.2299, 0.25, 0.5877], ["Ga", "4c", 0.299, 0.25, 0.9189]], "relaxed_in": "r²SCAN", "starting_structure": "a calculated one from the Materials Project"}, "values": {"mean_charges_e": {"Sc": 1.6, "Pd": -1.38, "Ga": -0.22}, "mean_basin_volumes_Å3": {"Sc": 11.3, "Pd": 23.2, "Ga": 17.3}}, "ground_state": {"method": "r²SCAN", "program": "our DFT code", "energy_above_hull_meV_per_atom": 0, "magnetic_order": "none"}, "notes_on_the_results": {"notes": ["The remaining notes are on the crystal's structure and ground state.", "Learned potentials relaxed some other structures of this formula and put them higher, and DFT didn't calculate them, so one may still be lower."]}, "run_times": {"this_property": ["Our DFT code, r²SCAN single point with Bader charges (12 atoms, 420 k-points): 87 s on 4 vCPUs (Intel Xeon)."]}}